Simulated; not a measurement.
{"property": "hyperfine couplings of a paramagnetic defect, as ESR and ENDOR would see them", "host": "monoclinic HfO₂", "formula": "HfO2", "defect": "an interstitial Ru", "symbol": "Ru_i", "charge": 2, "spin_S": "1", "method": "Every coupling is calculated by DFT, and not measured, in the plane-wave PAW program VASP 6.6.1 (a patched build), with the tensors as in Szász, Hornos, Marsman and Gali (Phys. Rev. B 88, 075202). Each is under its method's name: the screened hybrid HSE06; DD-PBE0, an unscreened hybrid with a share of 1/ε∞ = 0.22 of exact exchange (with ε∞ from r²SCAN in our DFT code); the meta-GGA r²SCAN; or the GGA PBEsol. With less exact exchange a trapped carrier tends to spread further. The cell has 144 sites, on r²SCAN's lattice from our DFT code, with the Γ point alone, a cutoff of 400 eV and the PAW files Hf_sv, O and Ru_sv_GW. The starting structure and the spin came from an earlier search over sites, shapes and spins, in r²SCAN and HSE06 in our DFT code. HSE06 relaxed it at that spin, aiming at forces under 0.05 eV/Å. Each method was then made self-consistent at that one structure and spin, from HSE06's orbitals. The contact term includes VASP's perturbative term for the core's polarisation at O and Ru, which VASP finds with a GGA's potential in every method. It leaves out the frozen core's polarisation at Hf. No quadrupole coupling is given for Hf, as the field gradient there depends too much on the PAW file or on spin–orbit coupling. No zero-field splitting is given, since this method can't give one for spins on heavier atoms or on separate anions. The calculation is scalar-relativistic, with no spin–orbit coupling, and so has no g shift and no orbital term. It has no vibrations either. Nuclear spins, moments and abundances are from EasySpin's table, after Stone (IAEA INDC(NDS)-0658 and 0650).", "lab_check": "For transition-metal guests' own nuclei, the method missed its check against 28 measured couplings: HSE06's median error in a coupling's size was 39%, with 8 within 30%. DD-PBE0's was 39%, r²SCAN's 51% and PBEsol's 48%. Even the 16 d³ and d⁵ ions of V to Fe, which have little orbital moment, were all too small in size in HSE06, by 30 to 57%. The 5 d⁷ and d⁸ ions of Co, Ni and Cu, whose orbital term is left out, were all too large, by 15 to 216%. For nuclei other than transition-metal guests' own, the method passed its check against 73 measured couplings of 45 centres: HSE06's median error in a coupling's size was 7%, with 65 within 30%. DD-PBE0's was 7%, r²SCAN's 10% and PBEsol's 19%. HSE06's median error in 16 measured quadrupole couplings' sizes was 8%, and 58 of 71 centres had the point group of their source's model. Signs weren't checked, and many of the measured values were read from abstracts or from others' tables. Another 8 measured centres have no finished calculation.", "known_error": "In tests in HSE06 on a few centres, the largest coupling of the atom with the most spin changed by up to 7% in a cell twice as large (5 centres, in SiC, AlN, Si₃N₄ and HfO₂), by up to 3% with a higher cutoff and finer grids (9 centres), and by under 1% when relaxed further (10). In the first two of those tests, weaker couplings changed by up to 11% and 6%. All of those were at the Γ point. For five more centres in smaller cells of InGaZnO₄, In₂O₃ and ZnO, three of them at a mean-value point, the higher cutoff and finer grids changed none by over 4%. In narrower gaps the spin reaches further, and the errors are larger: for Se⁺ in Si, in PBEsol, 512 sites on a mesh changed the nearest Si's coupling by about 20%, and a weaker one by over a factor of two. Each PAW file was tested on a few small radicals or free ions, against all-electron X2C in PySCF in the same functional, with the coupling's operator by our own code. Each isotope below has VASP's error in a for the worst test with s-like spin, and for the worst with pure p or d spin, whose a comes from polarisation alone, where there was such a test. Those errors are percentages of the all-electron HSE06 value, and a positive one lies on the side away from zero. With p or d spin, much of r²SCAN's and PBEsol's difference from HSE06 in a is this error in the core's treatment, so b and the atoms' spins compare the functionals more fairly. The field gradients weren't tested in that way. Quadrupole couplings of B, Zn, Ga, Ge and In may be somewhat off. Searching 47 defects again, with three times the random moves, found a state that was over 0.1 eV lower at 5 of their 154 stable charges (3%), all in oxides.", "definitions": "Couplings are for H = S·A·I, with the state's whole spin S, and include the sign of the isotope's magnetic moment. The isotropic part a is the contact term. The axial part b is half of the dipolar principal value of largest size, so an axial tensor has a + 2b along its axis and a − b across it. At g = 2, 28.0 MHz splits a line by 1 mT. Vzz is the electric field gradient's principal value of largest size, and η is |Vxx − Vyy|/|Vzz|. In the methods other than HSE06, b and Vzz are from the principal values whose axes lie nearest to HSE06's. An atom's spin is the net spin, in electrons, of all the space that is nearer to it than to any other atom, so a vacancy's is shared among its neighbours. The parts by angular momentum are those within its PAW sphere, which misses much of a diffuse orbital and can take in some of a neighbour's. Places are in Å from the defect's middle. They and the axes are in the Cartesian frame of the primitive cell below. A small v is a vacancy.", "notes": ["Another state, with S = 0, was relaxed too, and in HSE06 lies 0.02 eV below this one, which is too close to tell which is the ground state.", "Spin lies in the d shell of Ru. Except in high-spin d⁵ and octahedral d³, the missing orbital term can change its couplings by up to a factor of three, or even their sign.", "The quadrupole coupling of Ru may be somewhat off, through its PAW file."], "structure_in_HSE06": {"in_words": "One Ru lies between the sites, with 4 O at 2.00 Å and 2 Hf at 2.56 to 2.57 Å.", "atoms_as_element_x_y_z_spin": ["Ru 0.00 0.00 0.00 1.64", "O 0.04 0.89 -1.79 0.06", "O -0.04 -0.89 1.79 0.06", "O -0.51 1.73 0.86 0.05", "O 0.51 -1.73 -0.86 0.05", "Hf -1.91 0.22 1.69 -0.01", "Hf 1.91 -0.22 -1.70 -0.01", "O 2.32 1.25 -0.14 0.07", "O -2.32 -1.25 0.14 0.07", "Hf 1.29 -2.46 1.07 0.00", "Hf -1.29 2.45 -1.08 0.00"]}, "spin_on_all_atoms_by_element": {"HSE06": {"Hf": -0.01, "O": 0.37, "Ru": 1.64}, "DD-PBE0": {"Hf": -0.01, "O": 0.38, "Ru": 1.63}, "r²SCAN": {"Hf": -0.01, "O": 0.41, "Ru": 1.59}, "PBEsol": {"Hf": 0.01, "O": 0.5, "Ru": 1.49}}, "isotopes": {"¹⁰¹Ru": {"I": "5/2", "γ/2π_MHz/T": -2.195, "Q_barn": 0.46, "natural_abundance_percent": 17.06, "tests_on_radicals": {"with pure d spin": {"all_electron_a_in_HSE06_MHz": 149, "VASP's_error_percent": {"HSE06": 1, "r²SCAN": 4, "PBEsol": 0}}}}, "¹⁷O": {"I": "5/2", "γ/2π_MHz/T": -5.774, "Q_barn": -0.0256, "natural_abundance_percent": 0.038, "tests_on_radicals": {"with s-like spin": {"all_electron_a_in_HSE06_MHz": -275, "VASP's_error_percent": {"HSE06": 3, "r²SCAN": 15, "PBEsol": 6}}, "with pure p spin": {"all_electron_a_in_HSE06_MHz": -58.8, "VASP's_error_percent": {"HSE06": 5, "r²SCAN": 69, "PBEsol": 19}}, "VASP's_error_in_b_in_HSE06_percent": 2}}, "¹⁷⁷Hf": {"I": "7/2", "γ/2π_MHz/T": 1.728, "Q_barn": 3.37, "natural_abundance_percent": 18.6, "tests_on_radicals": {"with pure d spin": "none", "with s-like spin": {"all_electron_a_in_HSE06_MHz": 511, "VASP's_error_percent": {"HSE06": 10, "r²SCAN": 10, "PBEsol": 12}}, "VASP's_error_in_b_in_HSE06_percent": -7}}}, "about_the_shells": "No symmetry was imposed on the runs. The approximate point group has those of the crystal's operations that keep the nearby atoms within 0.07 Å (0.2 Å in a flexible network, if its bonds match), and the main spins and their couplings within 15%, in HSE06 or on a mesh if one was run. Spins and tensors are averaged over it, since the supercell and its k-point often have less symmetry than the defect. Where they split like nuclei by more than that, the group found is too low. A shell is the nuclei of one element that lie about as far from the defect's middle and whose principal values match within about 5% of the largest, by symmetry or by chance. Its values are their mean, and its place, neighbours and axis are those of one of them. Only the defect's own atoms, those with the most spin and the most strongly coupled are given, and none that lies nearly as close to the defect's image in the next cell. The values are for one frozen structure, whose spin can be gathered on fewer atoms than ESR finds. A real centre that hops or tunnels between like distortions shows their average, and one on another of the host's sites may differ.", "approximate_point_group": "Ci", "shells": [{"nucleus": "¹⁰¹Ru", "count": 1, "role": "the defect's own and the one with the most spin in HSE06", "place_Å": "0.00 0.00 0.00", "neighbours": "4 O at 2.00 Å and 2 Hf at 2.56 to 2.57 Å", "spin_on_each_atom": {"HSE06": 1.64, "DD-PBE0": 1.628, "r²SCAN": 1.592, "PBEsol": 1.493}, "spin_in_its_sphere_in_HSE06": {"s": 0.026, "p": 0.004, "d": 1.506}, "isotropic_a_MHz": {"HSE06": -40.4, "DD-PBE0": -39.9, "r²SCAN": -28.8, "PBEsol": -69.0}, "core's_part_of_a_in_HSE06_MHz": 19.6, "axial_b_MHz": {"HSE06": 16.7, "DD-PBE0": 16.6, "r²SCAN": 14.0, "PBEsol": 16.4}, "principal_values_in_HSE06_MHz": [-72.6, -41.6, -6.99], "quadrupole_coupling_eQVzz/h_MHz": {"HSE06": 208, "DD-PBE0": 206, "r²SCAN": 182, "PBEsol": 192}, "η_in_HSE06": 0.55}, {"nucleus": "¹⁷O", "count": 2, "place_Å": "2.32 1.25 -0.14", "from_the_nearest_atom_with_the_most_spin_Å": 2.64, "neighbours": "4 Hf at 2.18 to 2.29 Å", "spin_on_each_atom": {"HSE06": 0.067, "DD-PBE0": 0.069, "r²SCAN": 0.072, "PBEsol": 0.081}, "spin_in_its_sphere_in_HSE06": {"s": 0.005, "p": 0.048}, "isotropic_a_MHz": {"HSE06": -21.5, "DD-PBE0": -21.4, "r²SCAN": -23.8, "PBEsol": -21.2}, "core's_part_of_a_in_HSE06_MHz": 3.82, "axial_b_MHz": {"HSE06": -5.03, "DD-PBE0": -5.11, "r²SCAN": -5.41, "PBEsol": -5.73}, "principal_values_in_HSE06_MHz": [-31.6, -16.6, -16.4], "axis_of_b_in_HSE06": "0.91 0.40 -0.10", "quadrupole_coupling_eQVzz/h_MHz": {"HSE06": 1.34, "DD-PBE0": 1.34, "r²SCAN": 1.31, "PBEsol": 1.37}, "η_in_HSE06": 0.92}, {"nucleus": "¹⁷O", "count": 2, "place_Å": "0.04 0.89 -1.79", "from_the_nearest_atom_with_the_most_spin_Å": 2.0, "neighbours": "1 Ru at 2.00 Å and 3 Hf at 2.18 to 2.21 Å", "spin_on_each_atom": {"HSE06": 0.059, "DD-PBE0": 0.061, "r²SCAN": 0.065, "PBEsol": 0.08}, "spin_in_its_sphere_in_HSE06": {"s": 0.001, "p": 0.036}, "isotropic_a_MHz": {"HSE06": -3.15, "DD-PBE0": -3.05, "r²SCAN": -5.37, "PBEsol": -2.24}, "core's_part_of_a_in_HSE06_MHz": 3.24, "axial_b_MHz": {"HSE06": -4.71, "DD-PBE0": -4.78, "r²SCAN": -4.98, "PBEsol": -5.5}, "principal_values_in_HSE06_MHz": [-12.6, 2.02, 1.1], "axis_of_b_in_HSE06": "0.37 0.82 0.43", "quadrupole_coupling_eQVzz/h_MHz": {"HSE06": -3.28, "DD-PBE0": -3.27, "r²SCAN": -3.24, "PBEsol": -3.16}, "η_in_HSE06": 0.68}, {"nucleus": "¹⁷O", "count": 2, "place_Å": "-0.51 1.73 0.86", "from_the_nearest_atom_with_the_most_spin_Å": 2.0, "neighbours": "1 Ru at 2.00 Å and 3 Hf at 2.12 to 2.22 Å", "spin_on_each_atom": {"HSE06": 0.047, "DD-PBE0": 0.049, "r²SCAN": 0.056, "PBEsol": 0.063}, "spin_in_its_sphere_in_HSE06": {"s": 0.001, "p": 0.027}, "isotropic_a_MHz": {"HSE06": -2.56, "DD-PBE0": -2.49, "r²SCAN": -4.73, "PBEsol": -1.72}, "core's_part_of_a_in_HSE06_MHz": 2.47, "axial_b_MHz": {"HSE06": -2.7, "DD-PBE0": -2.74, "r²SCAN": -3.05, "PBEsol": -2.9}, "principal_values_in_HSE06_MHz": [-7.97, 2.53, -2.25], "quadrupole_coupling_eQVzz/h_MHz": {"HSE06": -3.26, "DD-PBE0": -3.26, "r²SCAN": -3.2, "PBEsol": -3.19}, "η_in_HSE06": 0.41}, {"nucleus": "¹⁷⁷Hf", "count": 2, "place_Å": "-3.93 -2.40 1.09", "from_the_nearest_atom_with_the_most_spin_Å": 4.73, "neighbours": "7 O at 2.02 to 2.29 Å", "spin_on_each_atom": {"HSE06": 0.005, "DD-PBE0": 0.006, "r²SCAN": 0.006, "PBEsol": 0.008}, "spin_in_its_sphere_in_HSE06": {"p": 0.001, "d": 0.005}, "isotropic_a_MHz": {"HSE06": 4.05, "DD-PBE0": 4.16, "r²SCAN": 4.26, "PBEsol": 4.56}, "axial_b_MHz": {"HSE06": 0.53, "DD-PBE0": 0.55, "r²SCAN": 0.56, "PBEsol": 0.7}, "principal_values_in_HSE06_MHz": [5.12, 3.56, 3.48], "axis_of_b_in_HSE06": "0.73 0.61 -0.32"}, {"nucleus": "¹⁷⁷Hf", "count": 2, "place_Å": "-0.80 0.19 -3.71", "from_the_nearest_atom_with_the_most_spin_Å": 3.8, "neighbours": "7 O at 2.03 to 2.23 Å", "spin_on_each_atom": {"HSE06": 0.003, "DD-PBE0": 0.004, "r²SCAN": 0.004, "PBEsol": 0.005}, "spin_in_its_sphere_in_HSE06": {"d": 0.003}, "isotropic_a_MHz": {"HSE06": 3.8, "DD-PBE0": 3.91, "r²SCAN": 4.0, "PBEsol": 4.85}, "axial_b_MHz": {"HSE06": 0.41, "DD-PBE0": 0.43, "r²SCAN": 0.44, "PBEsol": 0.57}, "principal_values_in_HSE06_MHz": [4.63, 3.43, 3.35], "axis_of_b_in_HSE06": "0.43 0.25 0.87"}, {"nucleus": "¹⁷⁷Hf", "count": 2, "place_Å": "-1.29 2.45 -1.08", "from_the_nearest_atom_with_the_most_spin_Å": 2.97, "neighbours": "7 O at 2.04 to 2.21 Å", "spin_on_each_atom": {"HSE06": -0.001, "DD-PBE0": -0.001, "r²SCAN": 0.0, "PBEsol": 0.0}, "spin_in_its_sphere_in_HSE06": {"d": -0.001}, "isotropic_a_MHz": {"HSE06": 3.08, "DD-PBE0": 3.27, "r²SCAN": 3.83, "PBEsol": 4.87}, "axial_b_MHz": {"HSE06": -0.16, "DD-PBE0": -0.16, "r²SCAN": -0.18, "PBEsol": -0.21}, "principal_values_in_HSE06_MHz": [3.4, 3.08, 2.75]}, {"nucleus": "¹⁷⁷Hf", "count": 2, "place_Å": "-1.91 0.22 1.69", "from_the_nearest_atom_with_the_most_spin_Å": 2.56, "neighbours": "7 O at 2.05 to 2.24 Å and 1 Ru at 2.56 Å", "spin_on_each_atom": {"HSE06": -0.01, "DD-PBE0": -0.01, "r²SCAN": -0.011, "PBEsol": -0.009}, "spin_in_its_sphere_in_HSE06": {"d": -0.01}, "isotropic_a_MHz": {"HSE06": -2.95, "DD-PBE0": -2.95, "r²SCAN": -3.33, "PBEsol": -2.74}, "axial_b_MHz": {"HSE06": 0.22, "DD-PBE0": 0.22, "r²SCAN": 0.21, "PBEsol": 0.25}, "principal_values_in_HSE06_MHz": [-3.39, -2.96, -2.51]}], "agreement_between_methods": {"about": "Each is against HSE06. The overlap is 1 − Σ|s − s′|/Σ(|s| + |s′|) over all atoms, and is 1 where their spins are the same. The counts and the mean are over the shells above that have a principal value of 5 MHz or more in HSE06, and the mean is of the changes' sizes, in the principal value whose axis lies nearest to that of HSE06's largest. DD-PBE0 has nearly HSE06's share of exact exchange in this host, so their agreement is little test.", "DD-PBE0": {"overlap_of_the_atoms'_spins": 0.99, "shells_with_the_same_sign_of_a": "5 of 5", "same_strongest_shell": true, "mean_change_in_the_largest_principal_value_percent": 1}, "r²SCAN": {"overlap_of_the_atoms'_spins": 0.97, "shells_with_the_same_sign_of_a": "5 of 5", "same_strongest_shell": true, "mean_change_in_the_largest_principal_value_percent": 19}, "PBEsol": {"overlap_of_the_atoms'_spins": 0.93, "shells_with_the_same_sign_of_a": "5 of 5", "same_strongest_shell": true, "mean_change_in_the_largest_principal_value_percent": 15}}, "host_crystal": {"space_group": "P2_1/c", "primitive_cell_Å": ["5.1136 0.0000 -0.0068", "0.0000 5.1816 0.0000", "-0.8647 0.0000 5.2237"], "supercell_matrix": [[-1, 2, -1], [1, 2, 1], [2, -1, -1]], "nearest_image_Å": 12.4}, "run_times": ["a rough start in PBEsol or PBEsol+U, an HSE06 relaxation, and the couplings in HSE06 and then in the three other methods, in VASP (145 atoms): 6,686 s on 16 vCPUs (AMD EPYC).", "a rough start in PBEsol or PBEsol+U and an HSE06 relaxation of the other state, in VASP (145 atoms): 4,730 s on 16 vCPUs (AMD EPYC)."]}